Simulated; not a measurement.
{"formula": "Li3Ca2TaO6", "space_group": "C2/m", "property": "Bader charges", "method": {"name": "r²SCAN, with Bader's analysis of the density", "program": "our DFT code", "known_error": "In our tests on over 100 crystals, our DFT code's and VASP's mean charges of an element differed by 0.01 e in the median, and by about 0.3 e at most, in perchlorates, where our DFT code's match a calculation with all the electrons."}, "notes": ["A Bader charge is not an oxidation state: in a salt it's usually smaller, and in an alloy it also counts how the atoms share the space.", "Our own script averages the atoms' charges, and gives any maximum of the density on a bond between two like atoms of a non-metal or metalloid to those atoms.", "The values leave out spin–orbit coupling.", "The remaining notes are on the crystal's structure and ground state.", "In a wide-gap oxide of Ti, V, Nb, Ta, Mo or W, the gap in r²SCAN is typically 0 to 15% below the measured edge of absorption, by our tests."], "structure": {"cell": {"a": 5.557, "b": 10.012, "c": 5.202, "beta": 108.53}, "sites": [["Li", "2a", 0, 0, 0], ["Li", "4g", 0, 0.371, 0], ["Ca", "4h", 0, 0.17, 0.5], ["Ta", "2d", 0, 0.5, 0.5], ["O", "4i", 0.2717, 0, 0.7317], ["O", "8j", 0.2131, 0.3576, 0.7344]], "relaxed_in": "r²SCAN", "starting_structure": "a calculated one from the Alexandria database"}, "values": {"mean_charges_e": {"Li": 0.9, "Ca": 1.54, "Ta": 2.93, "O": -1.45}, "mean_basin_volumes_Å3": {"Li": 3.4, "Ca": 11.3, "Ta": 8.9, "O": 15.9}}, "ground_state": {"method": "r²SCAN", "program": "our DFT code", "energy_above_hull_meV_per_atom": 40, "magnetic_order": "none"}, "run_times": {"this_property": ["Our DFT code, r²SCAN single point with Bader charges (12 atoms, 288 k-points): 29 s on 4 vCPUs (Intel Xeon)."]}}